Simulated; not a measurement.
{"formula": "ZnSnP2", "space_group": "I-42d", "property": "relaxed structure and ground state", "method": {"name": "RPBE", "program": "dft", "in_general": "The crystal is relaxed with density functional theory in a plane-wave PAW code, using RPBE, a GGA functional, with spin. DFT starts from a learned potential's guess (PET-MAD or PET-OMat) where that lies near the starting structure, and from the starting structure too where the guess goes far. A few collinear magnetic orders are tried wherever a moment survives, and the relaxation keeps the starting symmetry unless such an order lowers it. All this is at 0 K, for perfectly ordered crystals, without zero-point energy, spin–orbit coupling, a Hubbard U or long-range dispersion forces."}, "values": {"volume_Å3_per_atom": 23.93, "density_g_per_cm3": 4.27, "formation_energy_eV_per_atom": -0.208, "band_gap_eV": 0.65, "least_direct_gap_eV": 0.65, "magnetic_order": "none"}, "structure": {"cell": {"a": 5.761, "c": 11.538}, "sites": [["Zn", "4a", 0, 0, 0], ["Sn", "4b", 0, 0, 0.5], ["P", "8d", 0.2299, 0.25, 0.125]], "relaxed_in": "RPBE", "starting_structure": "a calculated one from the Materials Project", "before_relaxation": {"space_group": "I-42d", "cell": {"a": 5.648, "c": 11.324}, "sites": [["Zn", "4a", 0, 0, 0], ["Sn", "4b", 0, 0, 0.5], ["P", "8d", 0.2286, 0.25, 0.125]]}}, "notes_on_the_results": {"notes": ["Relaxed ZnSnP₂: space group I-42d, 8 atoms in the primitive cell, 23.93 Å³ per atom, 4.27 g/cm³", "Neighbours: Zn has 4 P at 2.43 Å [ZnP₄ tetrahedron]. Sn has 4 P at 2.56 Å [SnP₄ tetrahedron]. P has 2 Zn at 2.43 Å and 2 Sn at 2.56 Å.", "Formation energy: −0.208 eV per atom, from hcp Zn (space group P6_3/mmc), grey Sn (space group Fd-3m) and black P (space group Cmce; measured enthalpies start from red P or else from white P, which lies higher).", "Magnetism: no moments survive from a start with parallel spins.", "Band gap (RPBE): 0.65 eV, direct, at Γ."]}, "run_times": {"this_calculation": ["RPBE single point, 3 runs (8 atoms): from 5 s (256 k-points) to 14 s (75 k-points, spin-polarised) on 4 vCPUs, summing to 25 s.", "RPBE relaxation (8 atoms, 5×5×5 k-mesh, 5 steps): 15 s on 4 vCPUs (AMD EPYC).", "RPBE single point with band energies, 2 runs (8 atoms, 147 k-points): 6 s (bands at 3 k-points) and 11 s (bands at 70 k-points) on 4 vCPUs (AMD EPYC).", "Together these used 3.8 vCPU-minutes."]}}